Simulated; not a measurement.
{"formula": "La2MgRh4Ge3", "space_group": "P-4m2", "property": "optical response and colour of a metal", "method": {"name": "r²SCAN", "program": "dft", "known_error": "In our tests on 21 metals, its reflectance near 633 nm missed the measured one by 4 percentage points in the median, but by 19 to 28 in copper, TiN and AuAl₂, and in an earlier test by 38 in VN."}, "notes": ["The spectrum is that of independent particles, without local fields or spin–orbit coupling. The free electrons' damping isn't calculated, but taken as 0.1 eV. The transitions between bands are smeared by 0.1 eV, and their lifetimes, which would smooth peaks and dips, are left out.", "A reflectance is a flat surface's at normal incidence, and the colour is that of its mirror reflection in daylight. They and ε are means over polarisations. The film is free-standing and has that mean ε, and the sunlight is AM1.5G. The sphere is far smaller than the wavelength, and a value for a range is a mean over photon energy. The dip is the lowest clear local minimum from 390 to 750 nm, and its place is only rough.", "r²SCAN misplaces the f levels of La, so the transitions from or to them are unreliable.", "The lowest plasmon is taken as the first energy at which ε₁ rises through zero with an ε₂ under 2, or under 5 if that zero is sharp. The strongest peak of energy loss can lie far higher. Over 8 eV ε₁ often grazes zero, so the plasmon can be many eV wide, and another zero could have counted. Its energy hasn't been tested against measurement."], "values": {"unscreened_plasma_energy_of_free_electrons_eV": 3.65, "least_unscreened_plasma_energy_over_polarisations_eV": 3.19, "polarisation_of_plasmon_and_onset": "across c", "lowest_plasmon_eV": 14.47, "interband_onset_eV": null, "reflectance_percent": {"450 nm": 50, "550 nm": 52, "633 nm": 47, "650 nm": 47}, "permittivity_at_633_nm": {"ε1": 3.8, "ε2": 17}, "dip_in_reflectance": {"wavelength_nm": 670, "reflectance_percent": 46}, "interband_ε2": {"0.5 eV": 50, "0.75 eV": 38, "1 eV": 35, "1.25 eV": 25, "1.5 eV": 17, "2 eV": 17, "3 eV": 13, "5 eV": 7.2}, "colour_CIELAB": {"L*": 76, "a*": -5, "b*": 1, "C*": 5}, "sunlight_absorbed_by_an_opaque_piece_percent": 44, "daylight_through_a_10_nm_film_percent": 24, "width_of_hyperbolic_range_eV": 0.0, "absorption_of_a_small_sphere_in_water_um2_per_um3": {"400 to 700 nm": 16, "700 to 1350 nm": 6.5}, "mean_interband_ε2_from_800_to_2500_nm": 32}, "structure": {"cell": {"a": 4.207, "c": 10.647}, "sites": [["La", "2g", 0, 0.5, 0.2521], ["Mg", "1a", 0, 0, 0], ["Rh", "1c", 0.5, 0.5, 0.5], ["Rh", "1d", 0, 0, 0.5], ["Rh", "2g", 0, 0.5, 0.8581], ["Ge", "1b", 0.5, 0.5, 0], ["Ge", "2g", 0, 0.5, 0.6234]], "relaxed_in": "r²SCAN", "starting_structure": "a calculated one from the Alexandria database"}, "ground_state": {"method": "r²SCAN", "program": "dft", "energy_above_hull_meV_per_atom": 2, "magnetic_order": "none"}, "notes_on_the_results": {"notes": ["The free electrons' plasma energy is 3.65 eV (3.9 across c and 3.2 along c). The plasmon is given for light polarised across c, where the crystal conducts best. That polarisation's ε₁ first rises through zero at 0.92 eV, but with an ε₂ of 28 that is too damped to count as a plasmon. The lowest zero that is sharp, or has little loss, is the plasmon at 14.47 eV.", "Up to 8 eV, the mean ε₂ of the transitions between bands has a local peak of 19 at 2.2 eV. For light polarised across c, the ε₂ of the transitions between bands is already over 1 at 0.3 eV, the lowest energy that is looked at, so no onset is given. A clear window, in which it stays under 1 just above the plasmon, is looked for only where the plasmon lies under 5 eV.", "At 633 nm, depending on the polarisation, it reflects 51% across c and 41% along c, a contrast of 10 points.", "The absorption of a small sphere of it in water has no strong, clear peak between 0.5 and 5 eV, but rises to 62 μm² per μm³ by 5 eV. The sphere's plasmon needs ε₁ near −3.5 and a small ε₂.", "From 5.61 eV to 7.36 eV, ε₁ is negative for one polarisation and positive for another, and that is the widest of several such stretches. But to count as hyperbolic it has to be larger in size than ε₂ in both, and no such range is 0.05 eV wide. Within that stretch it comes nearest at 6.54 eV, where ε is 0.98 + 5.6i across c and −0.97 + 5.5i along c."]}, "run_times": {"this_property": ["r²SCAN single point with independent-particle optics (10 atoms, 300 k-points, 75-point k-mesh for the optics, 173 bands, k·p interpolation between the k-points): 92 s on 4 vCPUs (AMD EPYC)."]}}